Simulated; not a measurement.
{"formula": "TbTmO2(OH)2", "space_group": "Pm", "property": "band gap", "method": {"name": "HSE06, without phonons or spin–orbit coupling", "program": "our DFT code", "known_error": "In our tests on crystals other than halides to which it gave 4 to 6 eV, HSE06 missed 14 measured band gaps by 0.4 eV on average, nearly always too narrow, and 28 edges of absorption by as much, either way."}, "notes": ["Real 4f levels can lie within the gap, and absorb light below it.", "Coordinates of k are in the reciprocal axes of the conventional cell.", "The remaining notes are on the crystal's structure and ground state.", "Tb and Tm are calculated as trivalent, with their 4f electrons held in the core, so those moments and levels are left out. Their PAW files are pslibrary's, regenerated with an added f projector that was set by agreement with VASP."], "values": {"band_gap_eV": 5.66, "gap_type": "indirect", "valence_top_at": "zone-boundary point k = (0, 0, 0.5)", "conduction_bottom_at": "Γ", "least_direct_gap_eV": 5.73, "least_direct_gap_at": "Γ"}, "structure": {"cell": {"a": 4.275, "b": 3.605, "c": 5.923, "beta": 109.09}, "sites": [["Tb", "1a", 0, 0, 0], ["Tm", "1b", 0.3339, 0.5, 0.6215], ["O", "1a", 0.4212, 0, 0.3781], ["O", "1a", 0.4294, 0, 0.855], ["O", "1b", 0.8969, 0.5, 0.7531], ["O", "1b", 0.9209, 0.5, 0.2546], ["H", "1a", 0.6556, 0, 0.4053], ["H", "1b", 0.6928, 0.5, 0.247]], "relaxed_in": "r²SCAN", "starting_structure": "a calculated one from the Open Quantum Materials Database"}, "ground_state": {"method": "r²SCAN", "program": "our DFT code", "energy_above_hull_meV_per_atom": 3, "band_gap_eV": 4.65, "magnetic_order_without_4f_moments": "none"}, "notes_on_the_results": {"notes": ["The remaining notes are on the crystal's structure and ground state.", "Tb's filled 4f level can really lie above the anions' bands, and narrow the gap greatly. Tb₂O₃'s measured optical gap is 3.8 eV (quoted by Gillen et al., arXiv:1208.0503), while in our test HSE06 gave 5.1 with Tb's 4f shell frozen. Tm's empty 4f level may really lie below the conduction band, and narrow the gap."]}, "run_times": {"this_property": ["Our DFT code, HSE06 single point with band energies (8 atoms, 75 k-points, bands at 4 k-points): 18 s on 16 vCPUs (Intel Xeon)."]}}